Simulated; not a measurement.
{"formula": "BaCu2Al3", "space_group": "Cmcm", "property": "orbital make-up of the electronic states", "method": {"name": "r²SCAN, with Löwdin's projections of the states", "program": "our DFT code", "known_error": "In our tests on 61 crystals, our DFT code and VASP agreed within 0.05 eV on a centre and 1 point on a share nine times in ten, but another choice of orbitals often changes a share by 10 to 60% of itself, and typically moves a centre by 0.1 eV, or by 0.3 for an early metal's d and 0.7 for a metal's p."}, "notes": ["Our DFT code projects the states on free atoms' orbitals, made orthogonal by Löwdin's method, and our own script averages over energy, so counts and shares are approximate.", "A shell's centre is the mean energy of the middle 80% of its filled states, over all its element's atoms, and its marks are the means around their 10% and 90% points. Its count includes its share of the bonds, so a formally empty shell has one too.", "Energies are from the Fermi level, and states are counted down to −12 eV, or −17 for Ba 5p and Al 3p. A shell may have gaps between its marks, so its centre is a mean and needn't be a level. Weight in a distant band can pull a mark far out, and the centre too.", "Densities of states are of both spins, and are converged to about 5%, except beside narrow peaks and in dips. Those at the Fermi level are averaged over about 0.1 eV, so beside a steep edge they take in its tail.", "The rest of the states lies in shells that aren't named, such as most elements' outer s, or in no orbital, as between the atoms. Most metals' empty p shells aren't projected on, so their neighbours' counts and shares take in part of that weight.", "The empty d shell of Ba is projected on for the shares, and not for the counts.", "The d shell of Ba is wide enough to take in part of the neighbours' states, so its weight at the Fermi level can be too high.", "These states are calculated without spin–orbit coupling, which would split Ba 5p."], "structure": {"cell": {"a": 10.898, "b": 8.097, "c": 5.183}, "sites": [["Ba", "4c", 0, 0.1479, 0.25], ["Cu", "8e", 0.3027, 0, 0], ["Al", "4c", 0, 0.5739, 0.25], ["Al", "8g", 0.202, 0.7709, 0.25]], "relaxed_in": "r²SCAN", "starting_structure": "a calculated one from the Open Quantum Materials Database"}, "values": {"filled_shells": {"Ba 5p": {"electrons_per_atom": 5.9, "centre_eV": -13.81, "lower_mark_eV": -14.4, "upper_mark_eV": -12.5}, "Cu 3d": {"electrons_per_atom": 9.7, "centre_eV": -3.72, "lower_mark_eV": -4.6, "upper_mark_eV": -2.7}, "Al 3p": {"electrons_per_atom": 2.7, "centre_eV": -3.01, "lower_mark_eV": -7.3, "upper_mark_eV": -0.7}}, "states_at_the_fermi_level_per_eV_per_atom": 0.21, "mean_states_per_eV_per_atom_in_ranges_from_the_fermi_level": {"−1.5 to 0 eV": 0.4, "−0.3 to 0 eV": 0.22, "0 to 0.3 eV": 0.24, "0 to 1.5 eV": 0.32}, "shares_at_the_fermi_level_percent": {"Al 3p": 52, "Ba 5d": 27, "Cu 3d": 9, "the rest": 12}, "states_at_the_fermi_level_per_eV_per_atom_of_its_element": {"Ba 5d": 0.34, "Cu 3d": 0.058, "Al 3p": 0.22}}, "ground_state": {"method": "r²SCAN", "program": "our DFT code", "energy_above_hull_meV_per_atom": 0, "magnetic_order": "none"}, "notes_on_the_results": {"notes": ["Within 1.5 eV of the Fermi level the density of states, per eV and atom and averaged over about 0.1 eV, is highest (0.65) at the lower end of that range. Within 1.5 eV of the Fermi level it is lowest (0.15) at +0.65 eV."]}, "run_times": {"this_property": ["Our DFT code, r²SCAN single point with density of states, 2 runs (12 atoms, 252 k-points, 1,300-point k-mesh for the density of states): 21 to 25 s each on 16 vCPUs (AMD EPYC).", "Of these, the runs added for the analysis of the shells (methods run: r²SCAN) used 6.7 vCPU-minutes.", "Of these, the runs added for the analysis of the Fermi level (methods run: r²SCAN) used 5.6 vCPU-minutes.", "A calculation may also rest on runs that weren't added for it."]}}